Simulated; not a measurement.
{"formula": "NaErCl4", "space_group": "P2/c", "property": "band gap under pressure", "method": {"name": "r²SCAN+rVV10, from cells of slightly less and more volume with the shape and atoms relaxed, at 0 K", "program": "our DFT code", "known_error": "In our tests of r²SCAN on nine mostly stiff crystals without moments, the gap's dE/d ln V was on average 1.0 eV from the measured one and its dE/dP 7 meV per GPa, though a soft crystal's error per GPa can be many times that; none of those tests used our PAW files with 4f in the core."}, "notes": ["With 4f held in the core, the band edges are those of the other electrons, and the real crystal may have a 4f level between them.", "The remaining notes are on the crystal's structure and ground state.", "Er is calculated as trivalent, with its 4f electrons held in the core, so their moment and levels are left out. Its PAW file is pslibrary's, regenerated with an added f projector that was set by agreement with VASP.", "The gap in r²SCAN+rVV10 is usually too narrow, but the 4f levels that are left out, above all Pr's and Tb's, can really lie inside a wide gap, and make the real one narrower still."], "structure": {"cell": {"a": 6.23, "b": 7.557, "c": 6.673, "beta": 91.43}, "sites": [["Na", "2e", 0, 0.1447, 0.25], ["Er", "2f", 0.5, 0.6568, 0.25], ["Cl", "4g", 0.2476, 0.1209, 0.59], ["Cl", "4g", 0.2693, 0.3958, 0.0699]], "relaxed_in": "r²SCAN+rVV10", "starting_structure": "a calculated one from the Materials Project"}, "values": {"gap_slope_with_pressure_meV_per_GPa": -74.8, "gap_slope_with_log_volume_eV": 1.82, "least_direct_gap_slope_with_log_volume_eV": 1.62, "hydrostatic_bulk_modulus_GPa": 24.3}, "ground_state": {"method": "r²SCAN+rVV10", "program": "our DFT code", "energy_above_hull_meV_per_atom": 3, "band_gap_eV": 5.36, "magnetic_order_without_4f_moments": "none"}, "notes_on_the_results": {"notes": ["With 2% less and more volume (steps of 0.02 in ln V), and the shape and atoms relaxed, the pressure changes by +0.52 and −0.45 GPa, which is a bulk modulus of 24.3 GPa. Each 1% of volume changes a by 0.48%, b by 0.27% and c by 0.26%, and the angles too.", "The r²SCAN+rVV10 gap changes by −37 meV when squeezed and by +35 meV when stretched, so dE/d ln V is 1.82 eV and dE/dP is −74.8 meV per GPa.", "The least direct gap changes by −33 meV when squeezed and by +31 meV when stretched, so its dE/d ln V is 1.62 eV and its dE/dP is −66.7 meV per GPa."]}, "run_times": {"this_property": ["Our DFT code, r²SCAN+rVV10 relaxation in a fixed cell, 7 runs (12 atoms, 120 k-points): from 11 s (1 step) to 20 s (4 steps) on 16 vCPUs (AMD EPYC), summing to 1.9 min.", "Our DFT code, r²SCAN+rVV10 single point with band energies, 3 runs (12 atoms, 36 k-points, bands at 57 k-points): 8 to 12 s each on 16 vCPUs (AMD EPYC), summing to 28 s.", "Together these used 37 vCPU-minutes."]}}